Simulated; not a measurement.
{"formula": "Ti6CN2", "space_group": "P4_2/mnm", "property": "shifts of the vibrations at Γ with pressure", "method": {"name": "harmonic modes at Γ, from force constants by perturbation theory in r²SCAN, in cells with 2% less and more volume, with the shape and atoms relaxed", "program": "The DFT code, with our own scripts for the modes and their slopes", "known_error": "In our only test on a metal, Sb, the slope was nearly twice the measured one, while in 14 insulators without moments, half of 62 measured slopes, all under 10 cm⁻¹ per GPa, were met within 0.4."}, "notes": ["A Grüneisen parameter is −d ln ν/d ln V, and a slope is that times the frequency over the bulk modulus, both at zero pressure and 0 K.", "In our tests, two codes' Grüneisen parameters differed by up to 0.15 for lines above 170 cm⁻¹, and mostly by up to 0.4 for those from 90 to 150, and none under 90 was compared. For a line near 90 cm⁻¹ that pressure softens fast, they were −5.9 and −4.4.", "In our tests on 20 non-magnetic metals in r²SCAN, 1.5 times the k-points along each axis changed the highest line's Grüneisen parameter by 3% or less in 18, and by 10 and 14% in the other two.", "The k-points can move a metal's low modes far: in our tests a denser mesh raised one by half in one metal, and made a large imaginary one real in another."], "caution": "Some of these results are doubtful; see the notes after them.", "values": {"highest_mode_slope_cm-1_per_GPa": 4.4, "highest_mode_gruneisen_parameter": 1.34, "least_gruneisen_parameter_of_modes_from_50_cm-1": -1.0, "modes": [{"frequency_cm-1": 99, "symmetry": "B1g", "allowed_in": "Raman", "gruneisen_parameter": -1.0, "slope_cm-1_per_GPa": -0.5, "kinetic_energy_and_motion": "Ti 100%"}, {"frequency_cm-1": 164, "symmetry": "A1u", "allowed_in": "neither Raman nor infrared", "gruneisen_parameter": 0.8, "slope_cm-1_per_GPa": 0.6, "kinetic_energy_and_motion": "Ti 100%"}, {"frequency_cm-1": 166, "symmetry": "A2g", "allowed_in": "neither Raman nor infrared", "gruneisen_parameter": 0.8, "slope_cm-1_per_GPa": 0.6, "kinetic_energy_and_motion": "Ti 100%"}, {"frequency_cm-1": 177, "symmetry": "Eu", "allowed_in": "infrared", "gruneisen_parameter": 0.92, "slope_cm-1_per_GPa": 0.8, "kinetic_energy_and_motion": "Ti 91%"}, {"frequency_cm-1": 177, "symmetry": "Eg", "allowed_in": "Raman", "gruneisen_parameter": 0.87, "slope_cm-1_per_GPa": 0.7, "kinetic_energy_and_motion": "Ti 90%"}, {"frequency_cm-1": 224, "symmetry": "B1g", "allowed_in": "Raman", "gruneisen_parameter": 1.4, "slope_cm-1_per_GPa": 1.5, "kinetic_energy_and_motion": "Ti 100%"}, {"frequency_cm-1": 224, "symmetry": "Eu", "allowed_in": "infrared", "gruneisen_parameter": 1.32, "slope_cm-1_per_GPa": 1.4, "kinetic_energy_and_motion": "Ti 92%"}, {"frequency_cm-1": 240, "symmetry": "B2u", "allowed_in": "neither Raman nor infrared", "gruneisen_parameter": 1.32, "slope_cm-1_per_GPa": 1.5, "kinetic_energy_and_motion": "Ti 100%"}, {"frequency_cm-1": 248, "symmetry": "Eg", "allowed_in": "Raman", "gruneisen_parameter": 1.43, "slope_cm-1_per_GPa": 1.7, "kinetic_energy_and_motion": "Ti 93%"}, {"frequency_cm-1": 249, "symmetry": "A2g", "allowed_in": "neither Raman nor infrared", "gruneisen_parameter": 1.67, "slope_cm-1_per_GPa": 2.0, "kinetic_energy_and_motion": "Ti 100%"}, {"frequency_cm-1": 255, "symmetry": "A1g", "allowed_in": "Raman", "gruneisen_parameter": 1.65, "slope_cm-1_per_GPa": 2.0, "kinetic_energy_and_motion": "Ti 93%"}, {"frequency_cm-1": 259, "symmetry": "Eu", "allowed_in": "infrared", "gruneisen_parameter": 1.0, "slope_cm-1_per_GPa": 1.2, "kinetic_energy_and_motion": "Ti 94%"}, {"frequency_cm-1": 263, "symmetry": "B2g", "allowed_in": "Raman", "gruneisen_parameter": 1.6, "slope_cm-1_per_GPa": 2.0, "kinetic_energy_and_motion": "Ti 98%"}, {"frequency_cm-1": 264, "symmetry": "Eg", "allowed_in": "Raman", "gruneisen_parameter": 1.41, "slope_cm-1_per_GPa": 1.8, "kinetic_energy_and_motion": "Ti 99%"}, {"frequency_cm-1": 268, "symmetry": "B1u", "allowed_in": "neither Raman nor infrared", "gruneisen_parameter": 1.0, "slope_cm-1_per_GPa": 1.3, "kinetic_energy_and_motion": "Ti 91%"}, {"frequency_cm-1": 272, "symmetry": "Eu", "allowed_in": "infrared", "gruneisen_parameter": 1.17, "slope_cm-1_per_GPa": 1.5, "kinetic_energy_and_motion": "Ti 94%"}, {"frequency_cm-1": 275, "symmetry": "B1u", "allowed_in": "neither Raman nor infrared", "gruneisen_parameter": 1.45, "slope_cm-1_per_GPa": 1.9, "kinetic_energy_and_motion": "Ti 98%"}, {"frequency_cm-1": 275, "symmetry": "A2u", "allowed_in": "infrared", "gruneisen_parameter": 1.39, "slope_cm-1_per_GPa": 1.8, "kinetic_energy_and_motion": "Ti 93%"}, {"frequency_cm-1": 279, "symmetry": "Eg", "allowed_in": "Raman", "gruneisen_parameter": 0.88, "slope_cm-1_per_GPa": 1.2, "kinetic_energy_and_motion": "Ti 93%"}, {"frequency_cm-1": 318, "symmetry": "A1g", "allowed_in": "Raman", "gruneisen_parameter": 1.87, "slope_cm-1_per_GPa": 2.9, "kinetic_energy_and_motion": "Ti 100%"}, {"frequency_cm-1": 328, "symmetry": "B1u", "allowed_in": "neither Raman nor infrared", "gruneisen_parameter": 1.49, "slope_cm-1_per_GPa": 2.3, "kinetic_energy_and_motion": "Ti 95%"}, {"frequency_cm-1": 339, "symmetry": "B2g", "allowed_in": "Raman", "gruneisen_parameter": 1.51, "slope_cm-1_per_GPa": 2.5, "kinetic_energy_and_motion": "Ti 95%"}, {"frequency_cm-1": 394, "symmetry": "A1g", "allowed_in": "Raman", "gruneisen_parameter": 1.39, "slope_cm-1_per_GPa": 2.6, "kinetic_energy_and_motion": "Ti 97%"}, {"frequency_cm-1": 404, "symmetry": "A2u", "allowed_in": "infrared", "gruneisen_parameter": 1.45, "slope_cm-1_per_GPa": 2.8, "kinetic_energy_and_motion": "Ti 97%"}, {"frequency_cm-1": 416, "symmetry": "B2g", "allowed_in": "Raman", "gruneisen_parameter": 1.65, "slope_cm-1_per_GPa": 3.3, "kinetic_energy_and_motion": "Ti 100%"}, {"frequency_cm-1": 522, "symmetry": "Eu", "allowed_in": "infrared", "gruneisen_parameter": 1.59, "slope_cm-1_per_GPa": 4.0, "kinetic_energy_and_motion": "N 81%; stretches Ti–N"}, {"frequency_cm-1": 534, "symmetry": "Eg", "allowed_in": "Raman", "gruneisen_parameter": 1.77, "slope_cm-1_per_GPa": 4.5, "kinetic_energy_and_motion": "N 85%; stretches Ti–N"}, {"frequency_cm-1": 551, "symmetry": "Eu", "allowed_in": "infrared", "gruneisen_parameter": 1.52, "slope_cm-1_per_GPa": 4.0, "kinetic_energy_and_motion": "C 76%; stretches Ti–C"}, {"frequency_cm-1": 575, "symmetry": "Eg", "allowed_in": "Raman", "gruneisen_parameter": 2.04, "slope_cm-1_per_GPa": 5.6, "kinetic_energy_and_motion": "N 90%; stretches Ti–N"}, {"frequency_cm-1": 583, "symmetry": "Eu", "allowed_in": "infrared", "gruneisen_parameter": 2.08, "slope_cm-1_per_GPa": 5.8, "kinetic_energy_and_motion": "N 85%; stretches Ti–N"}, {"frequency_cm-1": 593, "symmetry": "B2g", "allowed_in": "Raman", "gruneisen_parameter": 1.7, "slope_cm-1_per_GPa": 4.8, "kinetic_energy_and_motion": "N 93%; stretches Ti–N"}, {"frequency_cm-1": 595, "symmetry": "B1u", "allowed_in": "neither Raman nor infrared", "gruneisen_parameter": 1.66, "slope_cm-1_per_GPa": 4.7, "kinetic_energy_and_motion": "N 90%; stretches Ti–N"}, {"frequency_cm-1": 610, "symmetry": "A1g", "allowed_in": "Raman", "gruneisen_parameter": 1.61, "slope_cm-1_per_GPa": 4.7, "kinetic_energy_and_motion": "N 91%; stretches Ti–N"}, {"frequency_cm-1": 626, "symmetry": "A2u", "allowed_in": "infrared", "gruneisen_parameter": 1.57, "slope_cm-1_per_GPa": 4.7, "kinetic_energy_and_motion": "N 76%; stretches Ti–N"}, {"frequency_cm-1": 645, "symmetry": "B1u", "allowed_in": "neither Raman nor infrared", "gruneisen_parameter": 1.44, "slope_cm-1_per_GPa": 4.5, "kinetic_energy_and_motion": "C 92%; stretches Ti–C"}, {"frequency_cm-1": 646, "symmetry": "Eu", "allowed_in": "infrared", "gruneisen_parameter": 1.75, "slope_cm-1_per_GPa": 5.4, "kinetic_energy_and_motion": "C 88%; stretches Ti–C"}, {"frequency_cm-1": 688, "symmetry": "A2u", "allowed_in": "infrared", "gruneisen_parameter": 1.34, "slope_cm-1_per_GPa": 4.4, "kinetic_energy_and_motion": "C 78%; stretches Ti–C"}], "bulk_modulus_GPa": 209, "percent_change_of_axes_for_1_percent_of_volume": {"a": 0.35, "c": 0.31}}, "structure": {"cell": {"a": 4.958, "c": 9.179}, "sites": [["Ti", "4f", 0.2983, 0.2983, 0], ["Ti", "8j", 0.2972, 0.2972, 0.3302], ["C", "2a", 0, 0, 0], ["N", "4e", 0, 0, 0.3344]], "relaxed_in": "r²SCAN", "starting_structure": "a calculated one from the Alexandria database"}, "ground_state": {"method": "r²SCAN", "program": "dft", "energy_above_hull_meV_per_atom": 0, "magnetic_order": "none"}, "notes_on_the_results": {"notes": ["If it's really a metal, free electrons largely hide the infrared lines.", "A separate calculation of its harmonic spectrum, by frozen waves, found no imaginary mode at its own wavevectors."]}, "run_times": {"this_property": ["r²SCAN relaxation in a fixed cell, 5 runs (18 atoms, 384 k-points): from 9 s (1 step) to 15 s (3 steps) on 16 vCPUs (AMD EPYC), summing to 57 s.", "r²SCAN DFPT Γ-point phonons with their ground state, 3 runs (18 atoms, 384 k-points): 11 to 18 min each on 16 vCPUs (AMD EPYC), summing to 44 min.", "Together these used 12 vCPU-hours."]}}